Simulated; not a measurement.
{"material": "amorphous La₇₈Zr₂₂ oxide", "family": "amorphous high-κ oxides", "design": {"base": "La", "second": "Zr", "second_percent": 22, "third": null, "third_percent": 0, "fourth": null, "fourth_percent": 0, "nitrogen": 0}, "nominal_atomic_percent": {"La": 29.89, "O": 61.69, "Zr": 8.43}, "method": "One cell of this glass, which learned potentials quenched from the melt and DFT then relaxed. One cell's values scatter about the glass's. Springs kept the hot anions from pairing. So fast a quench leaves more disorder than a real glass has, and the composition may really crystallise or unmix. VASP then calculated the cells in r²SCAN+rVV10 at one k-point, without spin. A cell counts as relaxed if no force is over 0.15 eV/Å. A learned potential proposes how the ions follow a strain or a field, and directions in which it slides are pinned. That can leave one cell's modulus a fifth too high. The moduli are Voigt's averages, an upper bound. Neighbours are counted within 1.32 times the cation's usual distance to its three nearest anions, and their means are over the cations. The mean bond length averages each kind of bond's median. The formation energy is from the elements' crystals and molecules, whose runs had their own cutoff and k-meshes, with no correction. The electrons' responses are plain r²SCAN's. The spectrum is of independent electrons on a finer mesh, with the empty bands raised by HSE06's shift. Tauc's line is fitted where α is 30,000 to 200,000 per cm, and no gap is given where it ends well below the cells' lowest transitions. The index is at 633 nm, from ε∞ in a finite field, with that spectrum's dispersion.", "check_against_measurements": {"summary": "Against measurements on dense films and bulk glasses of oxides and oxynitrides, this method's mean error, and its root-mean-square error in a change, were: density 1% low and 5% (45 cases); Young's modulus 18% low and 21% (29 cases); index 1% high and 3% (34 cases); dielectric constant κ 3% low and 37% (76 cases); Tauc gap 13% low and 23% (31 cases, and 1 with no value). Over amorphous materials of all sorts, they were 1% high and 2% for 50 bond lengths, and 1% high and 13% for 53 coordination numbers. No formation energy or thermal conductivity was compared.", "properties": {"density": {"bar": "met", "least_change_taken_as_resolved": "12%"}, "Young's modulus": {"bar": "missed, with an error in a change of 21% (23% among films), against a bar of 11% and 64% for predicting no change", "least_change_taken_as_resolved": "26%"}, "refractive index": {"bar": "missed, with an error in a change of 4.1% among films, against a bar of 3.5% and 19% for predicting no change", "least_change_taken_as_resolved": "7%"}, "dielectric constant κ": {"bar": "missed, with an error in a change of 37% (45% among films), against a bar of 15% and 90% for predicting no change", "least_change_taken_as_resolved": "57%"}, "Tauc gap": {"bar": "missed, with an error in a change of 23%, against a bar of 9% and 39% for predicting no change", "least_change_taken_as_resolved": "26%"}, "mean bond length": {"bar": "missed, with an error in a change of 2.7% among films, against a bar of 2% and 22% for predicting no change", "least_change_taken_as_resolved": "4%"}, "mean coordination number": {"bar": "missed, with an error in a change of 13% (15% among films), against a bar of 10% and 69% for predicting no change", "least_change_taken_as_resolved": "17%"}}}, "known_limit": "In the comparison with measurements, five of nine films with much La or Zr had a calculated κ of 1.6 to 1.8 times the measured one, though two of LaLuO₃ had a third too little. So a rise in κ that comes from adding either may not be real.", "atoms_in_the_cell": {"La": 30, "O": 63, "Zr": 9}, "density_g_per_cm3": 5.984, "youngs_modulus_gpa": 86.377, "mean_coordination": 6.41, "mean_bond_length_angstrom": 2.387, "formation_energy_ev_per_atom": -3.689, "bulk_modulus_gpa": 86.752, "shear_modulus_gpa": 32.374, "failures": [], "structure_from_the_learned_potential": {"cubic_cell_side_angstrom": 11.897, "positions_angstrom": {"La": [[2.571, 5.388, 9.735], [3.525, 3.246, 1.981], [6.052, 5.232, 10.844], [8.177, 10.983, 0.304], [4.188, 3.318, 7.3], [5.109, 1.802, 10.759], [4.995, 10.955, 8.314], [2.5, 11.051, 11.802], [7.514, 7.543, 1.425], [1.925, 0.59, 4.728], [5.913, 1.779, 4.458], [9.515, 3.496, 4.557], [4.099, 9.936, 5.02], [10.07, 5.533, 10.627], [9.061, 11.813, 3.502], [0.528, 8.37, 9.878], [1.478, 4.239, 4.889], [8.862, 9.11, 9.137], [0.422, 5.455, 1.616], [10.913, 9.06, 1.263], [11.456, 11.778, 10.137], [6.195, 5.254, 4.838], [3.33, 7.568, 2.033], [11.409, 2.945, 7.989], [5.194, 11.209, 2.032], [7.774, 3.067, 1.317], [7.937, 8.791, 4.833], [11.595, 1.716, 2.109], [10.503, 6.341, 6.828], [11.247, 10.66, 6.389]], "O": [[5.97, 0.114, 6.274], [1.91, 11.189, 9.539], [4.353, 3.624, 4.486], [8.877, 9.296, 2.63], [0.303, 4.646, 9.769], [8.463, 5.165, 6.005], [6.439, 3.3, 6.604], [4.36, 3.951, 9.621], [2.068, 4.1, 0.105], [11.473, 4.24, 3.359], [10.451, 2.098, 10.144], [11.084, 9.881, 8.632], [4.072, 1.264, 8.659], [1.269, 10.017, 5.058], [6.191, 10.005, 4.059], [1.722, 2.367, 3.226], [0.721, 7.799, 2.604], [7.35, 3.299, 9.738], [3.031, 11.406, 6.737], [8.234, 1.479, 5.101], [6.96, 7.052, 3.621], [4.924, 6.103, 6.748], [2.059, 2.234, 6.429], [4.575, 10.74, 10.713], [9.136, 11.429, 10.107], [10.406, 7.287, 9.027], [3.048, 8.585, 11.709], [7.435, 1.28, 11.553], [8.88, 10.84, 6.243], [7.078, 5.823, 8.725], [4.094, 0.363, 3.878], [5.309, 7.037, 0.58], [4.465, 8.674, 7.125], [7.668, 8.097, 7.134], [11.102, 3.78, 0.439], [2.49, 5.33, 2.707], [8.914, 2.129, 7.757], [3.001, 7.771, 4.764], [0.978, 6.584, 5.85], [0.806, 1.137, 0.053], [9.746, 4.666, 8.426], [0.332, 10.004, 11.558], [11.573, 7.023, 11.781], [2.119, 7.428, 8.472], [2.593, 5.001, 7.333], [10.798, 8.372, 5.342], [6.348, 9.035, 9.409], [11.317, 0.423, 4.265], [11.306, 4.185, 6.082], [7.28, 3.73, 3.477], [9.465, 2.143, 2.621], [8.096, 5.435, 0.271], [4.753, 6.981, 9.767], [7.002, 0.434, 8.77], [9.05, 8.806, 11.55], [7.017, 0.702, 2.472], [6.3, 9.487, 0.634], [3.904, 1.031, 0.712], [0.05, 0.562, 7.696], [10.192, 11.478, 1.356], [3.48, 9.722, 2.566], [5.51, 3.49, 0.548], [1.455, 2.271, 9.355]], "Zr": [[0.626, 2.996, 11.09], [7.868, 4.155, 7.844], [5.952, 7.447, 8.034], [0.825, 8.156, 4.563], [7.817, 0.549, 6.836], [8.468, 1.549, 9.795], [2.129, 0.724, 8.116], [2.992, 6.952, 6.735], [4.993, 8.673, 11.073]]}}, "structure_relaxed_by_dft": {"cubic_cell_side_angstrom": 11.85, "positions_angstrom": {"La": [[2.58, 5.384, 9.705], [3.491, 3.178, 1.987], [6.032, 5.181, 10.816], [8.128, 10.859, 0.228], [4.167, 3.291, 7.271], [5.059, 1.781, 10.723], [4.986, 10.895, 8.308], [2.488, 10.949, 11.751], [7.475, 7.464, 1.44], [1.859, 0.651, 4.702], [5.867, 1.797, 4.45], [9.5, 3.568, 4.502], [4.141, 9.977, 4.985], [10.01, 5.491, 10.576], [8.912, 11.758, 3.509], [0.522, 8.33, 9.815], [1.49, 4.322, 4.901], [8.849, 9.046, 9.062], [0.461, 5.437, 1.621], [10.869, 8.954, 1.261], [11.432, 11.72, 10.041], [6.129, 5.249, 4.815], [3.422, 7.529, 2.12], [11.375, 2.897, 7.959], [5.18, 11.215, 1.97], [7.746, 3.032, 1.309], [7.894, 8.746, 4.815], [11.49, 1.493, 2.017], [10.47, 6.316, 6.771], [11.17, 10.606, 6.291]], "O": [[5.904, 0.127, 6.253], [1.933, 11.061, 9.465], [4.291, 3.619, 4.548], [8.864, 9.116, 2.642], [0.32, 4.583, 9.763], [8.4, 5.171, 5.985], [6.42, 3.26, 6.612], [4.337, 3.926, 9.592], [2.12, 4.037, 0.094], [11.298, 4.786, 3.492], [10.39, 2.083, 10.152], [11.05, 9.821, 8.545], [4.039, 1.241, 8.632], [1.272, 10.007, 4.984], [6.283, 10.167, 4.025], [1.528, 2.462, 3.203], [0.8, 7.816, 2.558], [7.35, 3.299, 9.738], [3.035, 11.368, 6.649], [8.197, 1.506, 5.086], [6.686, 7.122, 3.611], [4.939, 6.083, 6.746], [2.046, 2.231, 6.422], [4.594, 10.697, 10.718], [9.108, 11.357, 10.027], [10.386, 7.227, 8.965], [3.049, 8.516, 11.689], [7.374, 1.221, 11.505], [8.8, 10.804, 6.161], [7.125, 5.821, 8.746], [4.013, 0.479, 3.787], [5.309, 6.961, 0.554], [4.524, 8.672, 7.079], [7.686, 8.054, 7.103], [11.11, 3.675, 0.523], [2.561, 5.333, 2.712], [8.878, 2.111, 7.744], [3.023, 7.773, 4.746], [1.008, 6.613, 5.886], [0.815, 1.054, 0.027], [9.735, 4.632, 8.372], [0.298, 9.953, 11.505], [11.511, 6.961, 11.744], [2.167, 7.452, 8.462], [2.602, 5.011, 7.31], [10.762, 8.352, 5.289], [6.348, 8.995, 9.393], [11.233, 0.33, 4.213], [11.292, 4.123, 6.068], [7.232, 3.763, 3.45], [9.454, 2.154, 2.626], [8.082, 5.388, 0.281], [4.738, 6.94, 9.715], [6.96, 0.408, 8.739], [8.998, 8.698, 11.48], [6.955, 0.807, 2.456], [6.265, 9.408, 0.663], [3.834, 1.029, 0.704], [0.069, 0.53, 7.583], [10.087, 11.385, 1.363], [3.528, 9.735, 2.57], [5.465, 3.456, 0.584], [1.396, 2.147, 9.338]], "Zr": [[0.649, 2.964, 11.072], [7.849, 4.141, 7.823], [5.97, 7.412, 8.019], [0.844, 8.138, 4.53], [7.758, 0.558, 6.807], [8.433, 1.526, 9.767], [2.128, 0.671, 8.063], [3.021, 6.979, 6.726], [4.975, 8.601, 11.043]]}}, "run_times": ["melt and quench on the learned potential PET-MAD-S 1.6, 3 runs (99 atoms): 3,971 to 5,597 s each on 4 vCPUs (Intel Xeon).", "r²SCAN+rVV10 relaxation in VASP, 6 runs (99 to 102 atoms): 875 to 1,813 s each on 16 vCPUs (AMD EPYC).", "r²SCAN response to a field in VASP, 4 runs (99 to 102 atoms): 2,465 to 5,806 s each on 16 vCPUs (AMD EPYC, Intel Xeon).", "r²SCAN+rVV10 force constants in VASP, 4 runs (99 to 102 atoms): 1,096 to 2,836 s each on 16 vCPUs (AMD EPYC, Intel Xeon).", "r²SCAN+rVV10 elastic constants in VASP, 6 runs (99 to 102 atoms): 1,874 to 5,155 s each on 16 vCPUs (AMD EPYC, Intel Xeon).", "HSE06 levels in VASP, 4 runs (99 to 102 atoms): 515 to 811 s each on 16 vCPUs (AMD EPYC).", "r²SCAN optical spectrum in VASP, 4 runs (99 to 102 atoms): 1,427 to 2,130 s each on 16 vCPUs (AMD EPYC, Intel Xeon).", "melt and quench on the learned potential PET-MAD-S 1.6 (with VASP's single points, to correct its pressure), 3 runs (102 atoms): 8,254 to 13,406 s each on 4 vCPUs (AMD EPYC)."]}